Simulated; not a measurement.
{"series": "Responses to fields and strains: Hf0.5Zr0.5O2 with 1 X on cation sites and 1 anion vacancy, in a cell of 32 formula units, as a (001) film at -2% strain", "what_changes": "the element X", "about": "These values are gathered from the members' own records, and the series may have further members that aren't given here. A pair of members is compared in the methods that have both. The methods disagree on it if two put it in opposite orders, each by more than any stated margin, and it's otherwise too close to tell if one is within that margin. Signs are counted likewise. A percentage is null where the mean size is within the margin. Agreement between methods doesn't show that they're right.", "quantities": [{"quantity": "the polar phase's static permittivity normal to the film", "methods_and_checks": ["DFT, for one domain at 0 K, from structures that the learned potential PET-MAD proposed. Each functional has its own relaxations. Against measurements, the static permittivity of stress-free cells in r²SCAN+rVV10 had errors of −31 to +145% (8 values) in HfO2 and its alloys and −11 to +27% (6 values) in ZrO2 and its alloys."], "members": [{"member": "Sr", "r²SCAN+rVV10": 24.1, "r²SCAN": 24.5, "PBEsol": 24.9, "LDA": 24.0}, {"member": "Mg", "r²SCAN+rVV10": 24.2, "r²SCAN": 24.6, "PBEsol": 24.9, "LDA": 24.2}, {"member": "Ca", "r²SCAN+rVV10": 24.3, "r²SCAN": 24.6, "PBEsol": 25.1, "LDA": 24.5}, {"member": "Ba", "r²SCAN+rVV10": 24.3, "r²SCAN": 24.7, "PBEsol": 25.1, "LDA": 24.1}, {"member": "Be", "r²SCAN+rVV10": 23.8, "r²SCAN": 24.2, "PBEsol": 24.7, "LDA": 24.2}, {"member": "Zn", "r²SCAN+rVV10": 25.6, "r²SCAN": 25.7, "PBEsol": 26.3, "LDA": 25.5}], "agreement": {"margin": 0.3, "all methods": {"on_each_member's_sign": {"agree": 6, "disagree": 0}, "on_each_pair's_order": {"agree": 5, "disagree": 0, "too_close_to_tell": 10}}, "r²SCAN against r²SCAN+rVV10": {"on_each_member's_sign": {"agree": 6, "disagree": 0}, "on_each_pair's_order": {"agree": 8, "disagree": 0, "too_close_to_tell": 7}, "mean_difference": 0.333, "mean_absolute_difference_as_percent_of_the_mean_size": 1.4, "mean_absolute_difference_in_changes_between_members_as_percent_of_their_mean_size": 18.6}, "PBEsol against r²SCAN+rVV10": {"on_each_member's_sign": {"agree": 6, "disagree": 0}, "on_each_pair's_order": {"agree": 7, "disagree": 0, "too_close_to_tell": 8}, "mean_difference": 0.783, "mean_absolute_difference_as_percent_of_the_mean_size": 3.2, "mean_absolute_difference_in_changes_between_members_as_percent_of_their_mean_size": 13.4}, "LDA against r²SCAN+rVV10": {"on_each_member's_sign": {"agree": 6, "disagree": 0}, "on_each_pair's_order": {"agree": 5, "disagree": 0, "too_close_to_tell": 10}, "mean_difference": 0.0333, "mean_absolute_difference_as_percent_of_the_mean_size": 0.7, "mean_absolute_difference_in_changes_between_members_as_percent_of_their_mean_size": 41.2}}}, {"quantity": "the polar phase's e33, in C/m²", "methods_and_checks": ["DFT, for one domain at 0 K, from structures that the learned potential PET-MAD proposed. Each functional has its own relaxations. Signs are for an axis along the polarisation, as counted from the fluorite structure. This quantity wasn't checked against measurements in HfO2 or ZrO2."], "members": [{"member": "Sr", "r²SCAN+rVV10": -0.97, "r²SCAN": -0.74, "PBEsol": -0.86, "LDA": -1.16}, {"member": "Mg", "r²SCAN+rVV10": -0.65, "r²SCAN": -0.47, "PBEsol": -0.6, "LDA": -0.81}, {"member": "Ca", "r²SCAN+rVV10": -0.81, "r²SCAN": -0.58, "PBEsol": -0.71, "LDA": -0.96}, {"member": "Ba", "r²SCAN+rVV10": -0.98, "r²SCAN": -0.75, "PBEsol": -0.91, "LDA": -1.21}, {"member": "Be", "r²SCAN+rVV10": -0.95, "r²SCAN": -0.7, "PBEsol": -0.92, "LDA": -1.34}, {"member": "Zn", "r²SCAN+rVV10": -0.77, "r²SCAN": -0.61, "PBEsol": -0.73, "LDA": -0.96}], "agreement": {"margin": 0.015, "all methods": {"on_each_member's_sign": {"agree": 6, "disagree": 0}, "on_each_pair's_order": {"agree": 11, "disagree": 3, "too_close_to_tell": 1}}, "r²SCAN against r²SCAN+rVV10": {"on_each_member's_sign": {"agree": 6, "disagree": 0}, "on_each_pair's_order": {"agree": 13, "disagree": 1, "too_close_to_tell": 1}, "mean_difference": 0.213, "mean_absolute_difference_as_percent_of_the_mean_size": 25.0, "mean_absolute_difference_in_changes_between_members_as_percent_of_their_mean_size": 25.1}, "PBEsol against r²SCAN+rVV10": {"on_each_member's_sign": {"agree": 6, "disagree": 0}, "on_each_pair's_order": {"agree": 11, "disagree": 2, "too_close_to_tell": 2}, "mean_difference": 0.0667, "mean_absolute_difference_as_percent_of_the_mean_size": 7.8, "mean_absolute_difference_in_changes_between_members_as_percent_of_their_mean_size": 25.1}, "LDA against r²SCAN+rVV10": {"on_each_member's_sign": {"agree": 6, "disagree": 0}, "on_each_pair's_order": {"agree": 11, "disagree": 2, "too_close_to_tell": 2}, "mean_difference": -0.218, "mean_absolute_difference_as_percent_of_the_mean_size": 25.5, "mean_absolute_difference_in_changes_between_members_as_percent_of_their_mean_size": 59.0}}}, {"quantity": "the polar phase's d33 with its plane clamped, in pm/V", "methods_and_checks": ["DFT, for one domain at 0 K, from structures that the learned potential PET-MAD proposed. Each functional has its own relaxations. Signs are for an axis along the polarisation, as counted from the fluorite structure. This quantity wasn't checked against measurements in HfO2 or ZrO2."], "members": [{"member": "Sr", "r²SCAN+rVV10": -2.46, "r²SCAN": -1.85, "PBEsol": -2.25, "LDA": -2.9}, {"member": "Mg", "r²SCAN+rVV10": -1.55, "r²SCAN": -1.13, "PBEsol": -1.47, "LDA": -1.9}, {"member": "Ca", "r²SCAN+rVV10": -1.96, "r²SCAN": -1.4, "PBEsol": -1.77, "LDA": -2.28}, {"member": "Ba", "r²SCAN+rVV10": -2.55, "r²SCAN": -1.94, "PBEsol": -2.43, "LDA": -3.14}, {"member": "Be", "r²SCAN+rVV10": -2.44, "r²SCAN": -1.78, "PBEsol": -2.49, "LDA": -3.69}, {"member": "Zn", "r²SCAN+rVV10": -1.85, "r²SCAN": -1.48, "PBEsol": -1.85, "LDA": -2.3}], "agreement": {"margin": 0.05, "all methods": {"on_each_member's_sign": {"agree": 6, "disagree": 0}, "on_each_pair's_order": {"agree": 12, "disagree": 3}}, "r²SCAN against r²SCAN+rVV10": {"on_each_member's_sign": {"agree": 6, "disagree": 0}, "on_each_pair's_order": {"agree": 13, "disagree": 1, "too_close_to_tell": 1}, "mean_difference": 0.538, "mean_absolute_difference_as_percent_of_the_mean_size": 25.2, "mean_absolute_difference_in_changes_between_members_as_percent_of_their_mean_size": 28.3}, "PBEsol against r²SCAN+rVV10": {"on_each_member's_sign": {"agree": 6, "disagree": 0}, "on_each_pair's_order": {"agree": 12, "disagree": 2, "too_close_to_tell": 1}, "mean_difference": 0.0917, "mean_absolute_difference_as_percent_of_the_mean_size": 5.1, "mean_absolute_difference_in_changes_between_members_as_percent_of_their_mean_size": 26.1}, "LDA against r²SCAN+rVV10": {"on_each_member's_sign": {"agree": 6, "disagree": 0}, "on_each_pair's_order": {"agree": 12, "disagree": 1, "too_close_to_tell": 2}, "mean_difference": -0.567, "mean_absolute_difference_as_percent_of_the_mean_size": 26.5, "mean_absolute_difference_in_changes_between_members_as_percent_of_their_mean_size": 73.6}}}, {"quantity": "the tetragonal phase's static permittivity normal to the film, with its fourfold axis along the film's normal", "methods_and_checks": ["DFT, for one domain at 0 K, from structures that the learned potential PET-MAD proposed. Each functional has its own relaxations. Against measurements, the static permittivity of stress-free cells in r²SCAN+rVV10 had errors of −31 to +145% (8 values) in HfO2 and its alloys and −11 to +27% (6 values) in ZrO2 and its alloys."], "members": [{"member": "Sr", "note": "In r²SCAN the tetragonal cell has distorted with the cell's own period, and only 48% of the Hf and Zr that could have eight bonds keep them. That can halve its permittivity. The other methods are in a less distorted form. The tetragonal phase's ions don't respond linearly to fields of ±1 MV/cm in r²SCAN+rVV10, so its linear values may hold only for much smaller ones.", "r²SCAN+rVV10": 21.8, "r²SCAN": 21.6, "PBEsol": 22.7, "LDA": 21.6}, {"member": "Mg", "note": "In r²SCAN the tetragonal cell has distorted with the cell's own period, and only 55% of the Hf and Zr that could have eight bonds keep them. That can halve its permittivity. The other methods are in a less distorted form.", "r²SCAN+rVV10": 18.5, "r²SCAN": 19.7, "PBEsol": 19.7, "LDA": 19.8}, {"member": "Ca", "r²SCAN+rVV10": 19.2, "r²SCAN": 19.4, "PBEsol": 20.5, "LDA": 20.3}, {"member": "Ba", "note": "In every method the tetragonal cell has distorted with the cell's own period, and only 52 to 66% of the Hf and Zr that could have eight bonds keep them. That can halve its permittivity.", "r²SCAN+rVV10": 25.8, "r²SCAN": 24.3, "PBEsol": 26.8, "LDA": 27.2}, {"member": "Zn", "note": "In r²SCAN the tetragonal cell has distorted with the cell's own period, and only 37% of the Hf and Zr that could have eight bonds keep them. That can halve its permittivity. The other methods are in a less distorted form.", "r²SCAN+rVV10": 18.7, "r²SCAN": 19.1, "PBEsol": 20.1, "LDA": 19.9}], "agreement": {"margin": 0.2, "all methods": {"on_each_member's_sign": {"agree": 5, "disagree": 0}, "on_each_pair's_order": {"agree": 8, "disagree": 2}}, "r²SCAN against r²SCAN+rVV10": {"on_each_member's_sign": {"agree": 5, "disagree": 0}, "on_each_pair's_order": {"agree": 8, "disagree": 1, "too_close_to_tell": 1}, "mean_difference": 0.02, "mean_absolute_difference_as_percent_of_the_mean_size": 3.4, "mean_absolute_difference_in_changes_between_members_as_percent_of_their_mean_size": 33.9}, "PBEsol against r²SCAN+rVV10": {"on_each_member's_sign": {"agree": 5, "disagree": 0}, "on_each_pair's_order": {"agree": 9, "disagree": 0, "too_close_to_tell": 1}, "mean_difference": 1.16, "mean_absolute_difference_as_percent_of_the_mean_size": 5.6, "mean_absolute_difference_in_changes_between_members_as_percent_of_their_mean_size": 7.3}, "LDA against r²SCAN+rVV10": {"on_each_member's_sign": {"agree": 5, "disagree": 0}, "on_each_pair's_order": {"agree": 9, "disagree": 0, "too_close_to_tell": 1}, "mean_difference": 0.96, "mean_absolute_difference_as_percent_of_the_mean_size": 5.0, "mean_absolute_difference_in_changes_between_members_as_percent_of_their_mean_size": 19.2}}}, {"quantity": "the monoclinic phase's static permittivity normal to the film, with its long axis (when stress-free) along the film's normal and its twofold axis in the film's plane", "methods_and_checks": ["DFT, for one domain at 0 K, from structures that the learned potential PET-MAD proposed. Each functional has its own relaxations. Against measurements, the static permittivity of stress-free cells in r²SCAN+rVV10 had errors of −31 to +145% (8 values) in HfO2 and its alloys and −11 to +27% (6 values) in ZrO2 and its alloys."], "members": [{"member": "Sr", "r²SCAN+rVV10": 15.5, "r²SCAN": 15.7, "PBEsol": 16.0, "LDA": 15.2}, {"member": "Mg", "r²SCAN+rVV10": 15.0, "r²SCAN": 15.3, "PBEsol": 15.6, "LDA": 14.8}, {"member": "Ca", "r²SCAN+rVV10": 15.1, "r²SCAN": 15.4, "PBEsol": 15.7, "LDA": 14.9}, {"member": "Ba", "r²SCAN+rVV10": 15.8, "r²SCAN": 16.1, "PBEsol": 16.3, "LDA": 15.5}, {"member": "Be", "r²SCAN+rVV10": 15.5, "r²SCAN": 15.3, "PBEsol": 15.7, "LDA": 15.3}, {"member": "Zn", "r²SCAN+rVV10": 15.2, "r²SCAN": 15.6, "PBEsol": 15.9, "LDA": 15.1}], "agreement": {"margin": 0.2, "all methods": {"on_each_member's_sign": {"agree": 6, "disagree": 0}, "on_each_pair's_order": {"agree": 6, "disagree": 1, "too_close_to_tell": 8}}, "r²SCAN against r²SCAN+rVV10": {"on_each_member's_sign": {"agree": 6, "disagree": 0}, "on_each_pair's_order": {"agree": 7, "disagree": 1, "too_close_to_tell": 7}, "mean_difference": 0.217, "mean_absolute_difference_as_percent_of_the_mean_size": 1.8, "mean_absolute_difference_in_changes_between_members_as_percent_of_their_mean_size": 60.0}, "PBEsol against r²SCAN+rVV10": {"on_each_member's_sign": {"agree": 6, "disagree": 0}, "on_each_pair's_order": {"agree": 7, "disagree": 0, "too_close_to_tell": 8}, "mean_difference": 0.517, "mean_absolute_difference_as_percent_of_the_mean_size": 3.4, "mean_absolute_difference_in_changes_between_members_as_percent_of_their_mean_size": 52.7}, "LDA against r²SCAN+rVV10": {"on_each_member's_sign": {"agree": 6, "disagree": 0}, "on_each_pair's_order": {"agree": 8, "disagree": 0, "too_close_to_tell": 7}, "mean_difference": -0.217, "mean_absolute_difference_as_percent_of_the_mean_size": 1.4, "mean_absolute_difference_in_changes_between_members_as_percent_of_their_mean_size": 23.6}}}]}